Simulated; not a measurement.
{"formula": "RhPt5Cu2", "space_group": "Pbam", "property": "plasma frequency and Fermi velocity", "method": {"name": "r²SCAN", "program": "The DFT code and BoltzTraP2 26.3.1", "known_error": "In our tests on 28 metals, its plasma frequencies missed the measured ones by 13% in the median and were mostly too high, most of all in the magnets Fe and FeSn, at 1.7 and 2.6 times the measured."}, "notes": ["BoltzTraP2 interpolated the bands from 2736 irreducible k-points. The sums over the Fermi surface are at 300 K, without spin–orbit coupling. The plasma frequency is Drude's, unscreened. All electrons are taken to have one mean free path λ, which isn't calculated. Correlations that make electrons heavier are left out."], "values": {"plasma_frequency_eV": 5.48, "rms_fermi_velocity_1e5_m_per_s": 4.87, "resistivity_times_mean_free_path_1e-16_ohm_m2": 8.62, "lowest_plasma_frequency_eV": 5.32, "highest_plasma_frequency_eV": 5.6, "resistivity_times_mean_free_path_along_best_axis_1e-16_ohm_m2": 8.24, "resistivity_times_mean_free_path_along_worst_axis_1e-16_ohm_m2": 8.93}, "structure": {"cell": {"a": 5.441, "b": 10.884, "c": 3.846}, "sites": [["Rh", "2a", 0, 0, 0], ["Pt", "2c", 0, 0.5, 0], ["Pt", "4g", 0.0008, 0.2477, 0], ["Pt", "4h", 0.2475, 0.8777, 0.5], ["Cu", "4h", 0.2493, 0.6254, 0.5]], "relaxed_in": "r²SCAN", "starting_structure": "a calculated one from the Alexandria database"}, "ground_state": {"method": "r²SCAN", "program": "dft", "energy_above_hull_meV_per_atom": 17, "magnetic_order": "none"}, "notes_on_the_results": {"notes": ["The plasma frequency is 5.60 eV along a, 5.52 along c and 5.32 along b, with a root mean square of 5.48. On their own k-mesh, these sums have 0.69 states per eV and atom at the Fermi level.", "The resistivity times λ is 8.24 × 10⁻¹⁶ Ω m² along a, 8.71 along c and 8.93 along b, with a harmonic mean of 8.62."]}, "run_times": {"this_property": ["r²SCAN single point with band energies, 14 runs (16 atoms, 210 k-points): from 16 s (bands at 70 k-points) to 82 s (bands at 320 k-points) on 16 vCPUs (Intel Xeon), summing to 14 min.", "BoltzTraP2, band interpolation and Boltzmann transport, 5 runs (16 atoms): from 4 s (13 bands, 70 irreducible k-points) to 56 s (14 bands, 2,736 irreducible k-points) on 4 vCPUs (AMD EPYC), summing to 92 s.", "Together these used 3.8 vCPU-hours."]}}